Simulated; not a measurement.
{"formula": "La6PdAg", "space_group": "I4/mmm", "property": "relaxed structure and formation energy", "method": {"name": "r²SCAN", "program": "dft", "known_error": "On alloys and other crystals with few anions or none in our tests, it missed measured formation enthalpies by 0.05 eV per atom and volumes by 1.5% on average. Its competing phases and elements may have used any of our builds. Put on one zero, their energies agreed within 0.13 meV per atom in nine of ten, but about one magnetic run in fifty ended in another state."}, "notes": ["A learned potential took the relaxation's first steps, and DFT finished it. No distortion of lower symmetry was looked for, except any that an order of spins or orbitals brings, so the crystal may be unstable against one.", "The hull is built from a list of measured and predicted phases of these elements, in the same method. Most of those were relaxed by a learned potential and then loosely by DFT, which in a few left the potential's cell as it was.", "In our tests the cohesive energies of 22 transition metals missed by 0.4 eV per atom on average, and a compound carries its elements' errors in proportion.", "The states at the Fermi level are averaged over about 0.1 eV.", "A label such as La1 counts that element's sites, in the structure's order.", "The formation energy is relative to double hcp La, fcc Pd (ferromagnetic in r²SCAN, unlike the real metal; the moments lower that metal by about 10 meV per Pd atom) and fcc Ag.", "Our list of phases has no other structure of this formula, so none was compared.", "r²SCAN can give a metal moments that are too large, or that the real one lacks, and can choose the wrong order."], "structure": {"cell": {"a": 5.37, "c": 17.778}, "sites": [["La", "4e", 0, 0, 0.25], ["La", "8g", 0, 0.5, 0.1018], ["Pd", "2a", 0, 0, 0], ["Ag", "2b", 0, 0, 0.5]], "relaxed_in": "r²SCAN", "before_relaxation": {"source": "a calculated one from the Alexandria database", "space_group": "I4/mmm", "cell": {"a": 5.329, "c": 17.61}, "sites": [["La", "4e", 0, 0, 0.2496], ["La", "8g", 0, 0.5, 0.1039], ["Pd", "2a", 0, 0, 0], ["Ag", "2b", 0, 0, 0.5]]}}, "values": {"formation_energy_eV_per_atom": -0.247, "energy_above_hull_meV_per_atom": 43, "cohesive_energy_eV_per_atom": 4.07, "band_gap_eV": 0.0, "states_at_fermi_level_per_eV_per_atom": 1.24, "unenhanced_sommerfeld_coefficient_mJ_per_K2_per_mol_of_atoms": 2.93, "density_g_per_cm3": 6.79, "volume_Å3_per_atom": 32.04, "magnetic_order": "antiferromagnetic", "kind_of_order_is_decided_in_this_method": true, "net_moment_μB_per_formula_unit": 0.0, "dimensions_of_bonding": 3, "is_polar": false, "nearest_neighbours_Å": {"La–Ag": 3.24, "La–Pd": 3.24, "La–La": 3.62}, "neighbours": {"La1": "12 La (8 at 3.76 and 4 at 3.80 Å) [cuboctahedron]", "La2": "2 Pd at 3.24 Å, 2 Ag at 3.24 Å and 9 La (1 at 3.62, 4 at 3.76 and 4 at 3.80 Å)", "Pd": "8 La at 3.24 Å [cube]", "Ag": "8 La at 3.24 Å [cube]"}, "shortest_distances_of_other_pairs_Å": {"Pd–Ag": 3.8}, "energy_above_that_mixture_meV_per_atom": 43}, "run_times": {"relaxation_and_ground_state": ["The learned potential PET-MAD, first guess at the structure, which DFT may not use (8 atoms): 12 s on 4 vCPUs (Intel Xeon).", "r²SCAN single point, 10 runs: from 13 s (8 atoms, 147 k-points, light settings) to 2.7 min (8 atoms, 392 k-points, spin-polarised) on 4 vCPUs (AMD EPYC), summing to 8.1 min.", "r²SCAN single point, 4 runs (16 atoms, spin-polarised, light settings): from 25 s (64 k-points) to 71 s (100 k-points) on 16 vCPUs (AMD EPYC), summing to 3.0 min.", "r²SCAN relaxation, 3 runs (8 atoms, 147 k-points, spin-polarised): from 26 s (5 steps) to 36 s (7 steps) on 16 vCPUs (AMD EPYC), summing to 90 s.", "r²SCAN single point with band energies (8 atoms, 392 k-points, bands at 87 k-points, spin-polarised): 55 s on 16 vCPUs (AMD EPYC).", "Together these used 2.0 vCPU-hours."]}}